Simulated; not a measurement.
{"formula": "C18H8F6N2", "space_group": "P2_1/c", "property": "effective masses", "method": {"name": "r²SCAN+rVV10 without spin–orbit coupling or phonons, as the bare bands' conductivity masses, averaged over each edge's carriers at 300 K", "program": "The DFT code and BoltzTraP2 26.3.1", "known_error": "We have no test on crystals of molecules or on bands as narrow as its electrons', whose masses depend strongly on the functional, and whose real carriers often hop as small polarons."}, "notes": ["A carrier's mass is the harmonic mean over directions.", "The distance to the next band is the least at one k-point, among the states within 0.1 eV of the edge.", "Values are capped at 50 mₑ. A heavier mass is only rough, and the interpolation's noise can make it far too light.", "Coordinates of k are in the reciprocal axes of the conventional cell.", "The remaining notes are on the crystal's structure and ground state.", "In a crystal of molecules, the gap in r²SCAN+rVV10 was typically 35 to 45% narrower than by G₀W₀ in our tests."], "values": {"electron_mass_mₑ": 4.8, "electron_masses_by_direction_mₑ": {"at 11° from a": 2.9, "at 11° from the normal to the ab plane": 4.5, "along b": 19}, "electron_density_of_states_mass_mₑ": 7.4, "effective_density_of_conduction_states_at_300_K_per_cm3": 5.1e+20, "conduction_bottom_at": "zone-boundary point k = (0, 0.5, 0.5)", "distance_to_the_next_conduction_band_eV": 0.0, "hole_mass_mₑ": 1.7, "hole_masses_by_direction_mₑ": {"at 3° from [101]": 0.64, "at 11° from [10−1]": 6.1, "along b": "over 50"}, "hole_density_of_states_mass_mₑ": 5.2, "effective_density_of_valence_states_at_300_K_per_cm3": 3e+20, "valence_top_at": "zone-boundary point k = (0, 0.5, 0.5)", "distance_to_the_next_valence_band_eV": 0.0}, "structure": {"cell": {"a": 7.763, "b": 11.68, "c": 8.821, "beta": 117.58}, "sites": [["C", "4e", 0.0882, 0.0205, 0.0587], ["C", "4e", 0.1348, 0.5735, 0.8298], ["C", "4e", 0.1641, 0.0201, 0.2459], ["C", "4e", 0.1928, 0.6767, 0.0947], ["C", "4e", 0.2193, 0.0672, 0.0038], ["C", "4e", 0.2138, 0.5723, 0.0067], ["C", "4e", 0.2738, 0.1132, 0.3421], ["C", "4e", 0.3212, 0.0208, 0.6024], ["C", "4e", 0.3497, 0.1138, 0.5185], ["H", "4e", 0.0554, 0.6479, 0.759], ["H", "4e", 0.2981, 0.1863, 0.2787], ["H", "4e", 0.3812, 0.0207, 0.7404], ["H", "4e", 0.4322, 0.1871, 0.5902], ["N", "4e", 0.3354, 0.1058, 0.9711], ["F", "4e", 0.0221, 0.7309, 1.0007], ["F", "4e", 0.2029, 0.6535, 0.2478], ["F", "4e", 0.3332, 0.7551, 0.1225]], "relaxed_in": "r²SCAN+rVV10", "starting_structure": "a measured one from the Crystallography Open Database"}, "ground_state": {"method": "r²SCAN+rVV10", "program": "dft", "energy_above_hull_meV_per_atom": 329, "magnetic_order": "none"}, "notes_on_the_results": {"notes": ["Two bands meet at the conduction bottom, to within 5 meV.", "Holes, whose edge lies at the zone-boundary point k = (0, 0.5, 0.5): 0.64 mₑ at 3° from [101], 6.11 at 11° from [10−1] and 260 along b, with a harmonic mean of 1.74. Their density-of-states mass, with all bands and valleys, is 5.22 mₑ. Two bands meet at the edge, to within 5 meV.", "The remaining notes are on the crystal's structure and ground state.", "Its volume ends 7% smaller than in the measured structure from which it began. The calculation leaves out thermal and zero-point expansion."]}, "run_times": {"this_property": ["r²SCAN+rVV10 single point with band energies, 6 runs (68 atoms, 20 k-points): from 14 s (bands at 1 k-point) to 3.0 min (bands at 320 k-points) on 16 vCPUs (Intel Xeon), summing to 8.8 min.", "BoltzTraP2, band interpolation and Boltzmann transport (68 atoms, 4 bands, 459 irreducible k-points): 3 s on 4 vCPUs (AMD EPYC).", "Together these used 2.4 vCPU-hours."]}}